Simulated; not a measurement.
{"formula": "Y4Co2In5", "space_group": "P2/m", "property": "plasma frequency and Fermi velocity", "method": {"name": "r²SCAN", "program": "The DFT code and BoltzTraP2 26.3.1", "known_error": "In our tests on 28 metals, its plasma frequencies missed the measured ones by 13% in the median and were mostly too high, most of all in the magnets Fe and FeSn, at 1.7 and 2.6 times the measured."}, "notes": ["BoltzTraP2 interpolated the bands from 1620 irreducible k-points. The sums over the Fermi surface are at 300 K, without spin–orbit coupling. The plasma frequency is Drude's, unscreened. All electrons are taken to have one mean free path λ, which isn't calculated. Correlations that make electrons heavier are left out.", "These are the figures of the magnetic order that is given, and can change much with that order.", "The remaining notes are on the crystal's structure and ground state.", "r²SCAN puts the magnetic metals Cr, Fe and Co too low in energy beside many of their compounds, so one that has been made can seem unstable, most of all where that element is among its competing phases.", "r²SCAN can give a metal moments that are too large, or that the real one lacks, and can choose the wrong order."], "caution": "The crystal's structure or ground state is in some doubt; see the notes after the results.", "values": {"plasma_frequency_eV": 3.44, "rms_fermi_velocity_1e5_m_per_s": 4.51, "resistivity_times_mean_free_path_1e-16_ohm_m2": 21.2, "lowest_plasma_frequency_eV": 2.59, "highest_plasma_frequency_eV": 4.65, "resistivity_times_mean_free_path_along_best_axis_1e-16_ohm_m2": 12.2, "resistivity_times_mean_free_path_along_worst_axis_1e-16_ohm_m2": 34.5, "spin_polarisation_of_current_percent": 24}, "structure": {"cell": {"a": 7.641, "b": 3.595, "c": 9.48, "beta": 95.25}, "sites": [["Y", "2m", 0.2708, 0, 0.5605], ["Y", "2m", 0.327, 0, 0.1534], ["Co", "2n", 0.4391, 0.5, 0.3803], ["In", "1b", 0, 0.5, 0], ["In", "2n", 0.0535, 0.5, 0.3193], ["In", "2n", 0.3296, 0.5, 0.8502]], "relaxed_in": "r²SCAN", "starting_structure": "a calculated one from the Alexandria database"}, "ground_state": {"method": "r²SCAN", "program": "dft", "energy_above_hull_meV_per_atom": 70, "magnetic_order": "ferromagnetic", "kind_of_order_is_decided_in_this_method": false}, "notes_on_the_results": {"notes": ["The plasma frequency is 4.65 eV along b, 2.68 at 7° from [101] and 2.59 at 5° from [10−1], with a root mean square of 3.44.", "The resistivity times λ is 12.2 × 10⁻¹⁶ Ω m² along b, 32.4 at 8° from [101] and 34.5 at 4° from [10−1], with a harmonic mean of 21.2.", "The mean plasma frequency is 2.71 eV for the majority spin and 2.12 eV for the minority spin, which add in squares. In these sums the two spins have 0.24 and 0.29 states per eV and atom, with root-mean-square velocities of 5.29 and 3.75 × 10⁵ m/s. With one relaxation time, the current's spin polarisation is 24%, in favour of the majority spin.", "The remaining notes are on the crystal's structure and ground state.", "The magnetic order is undecided, since the lowest states are too close to rank with confidence."]}, "run_times": {"this_property": ["r²SCAN single point with band energies, 9 runs (11 atoms, 384 k-points, spin-polarised): from 34 s (bands at 84 k-points) to 93 s (bands at 320 k-points) on 16 vCPUs, summing to 9.1 min.", "BoltzTraP2, band interpolation and Boltzmann transport, 4 runs (11 atoms, 15 bands): from 5 s (84 irreducible k-points) to 19 s (1,620 irreducible k-points) on 4 vCPUs (AMD EPYC), summing to 38 s.", "Together these used 2.5 vCPU-hours."]}}